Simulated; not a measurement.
{"formula": "TiS2", "space_group": "P-3m1", "property": "point defect", "of": {"defect": "interstitial S"}, "method": {"name": "r²SCAN+rVV10 supercell at one k-point, searched from several starting structures in PBEsol, corrected for its size, and set against HSE06's band edges", "program": "VASP 6.6.1, with our DFT code for the band edges and the permittivity, and pydefect 0.10.1 for the correction", "known_error": "This sort of defect wasn't checked systematically, but donors' levels deeper than 0.1 eV were 0.4 eV from measured ones on average, and anion vacancies' 0.6 eV; formation energies were 0.5 eV off for Schottky and Frenkel pairs, nearly all in halides, and a like calculation of neutral oxygen vacancies was 0.8 eV off."}, "notes": ["Charges from +4 to −2 were calculated, in a supercell of 54 atoms whose images lie 10.2 Å apart. There, at one mean-value k-point, away from Γ, VASP relaxed 26 defect structures with PBEsol, and then, with r²SCAN+rVV10, the best at each charge that the defect held. A relaxation stops, often at its first step in the second functional, once it is predicted to gain under 4 meV more in the first or 8 meV in the second, and that gain is counted. One that runs out of steps may have up to 50 meV left. The size correction (after Kumagai and Oba) uses a static permittivity of 9 to 163 by axis.", "Only the nearest neighbours are listed, so longer bonds may be left out."], "caution": "Some of these results are doubtful; see the notes after them.", "values": {"host_band_gap_eV": 0.62, "stable_charges": [4, 0], "further_charges_may_be_stable": true, "transition_levels": [{"charges": "+4/0", "above_valence_band_eV": 0.4, "below_conduction_band_eV": 0.22}], "formation_energy_with_fermi_level_at_valence_band_top_eV": {"+4": 0.06, "+2": 1.23, "0": 1.66}, "formation_energy_with_fermi_level_in_mid_gap_eV": 1.3, "growth_for_these_energies": {"favours_the_defect": "most", "chemical_potentials_from_elements_at_0_K_eV": {"S": -0.1}, "in_equilibrium_with": ["solid TiS₃ from the Materials Project"]}, "opposite_growth": {"chemical_potentials_from_elements_at_0_K_eV": {"S": -0.72}, "in_equilibrium_with": ["solid Ti₁₃S₂₄ from the Materials Project"], "adds_to_formation_energy_eV": 0.62}}, "structure": {"cell": {"a": 3.411, "c": 5.74}, "sites": [["Ti", "1a", 0, 0, 0], ["S", "2d", "1/3", "2/3", 0.2448]], "relaxed_in": "r²SCAN+rVV10", "starting_structure": "a measured one from the Crystallography Open Database"}, "ground_state": {"method": "r²SCAN+rVV10", "program": "our DFT code", "energy_above_hull_meV_per_atom": 0, "magnetic_order": "none"}, "notes_on_the_results": {"notes": ["Aligned by the mean electrostatic potential, HSE06's valence-band top lies 0.19 eV below r²SCAN+rVV10's, and its conduction-band bottom 0.31 eV above r²SCAN+rVV10's, whose gap is 0.12 eV with the supercell's settings. Unless it is said below, a deep level stays put while those edges move, so its depth changes by that edge's shift.", "The level (+4/0) takes more than one electron at once (negative U), and there the charge +3 lies 0.19 eV higher by a hydrogen-like estimate, +2 lies 0.37 eV higher and +1 lies at most 0.40 eV higher (as 0 with a free hole).", "At a charge of 0, it has 1 S at 2.05 Å and 2 Ti at 2.36 to 2.46 Å, and one S atom has moved 0.9 Å away from it. At a charge of +4, it has 3 S at 2.07 to 2.20 Å.", "At a charge of +2 it or the atoms near it can rearrange, but the best such structure that was found misses being stable by 0.37 eV where it comes nearest: it has 2 S at 2.04 Å.", "From its element at 0 K, whatever else that would form, it costs 0.10 eV less.", "The search stops at a charge of +4, though the defect has more electrons to lose. So a level may be missing, and the formation energy too high where the Fermi level is low.", "The remaining notes are on the crystal's structure and ground state.", "In r²SCAN+rVV10, a gap as narrow as this crystal's is often half the real one, or less."]}, "run_times": {"this_property": ["Our DFT code, r²SCAN single point, 2 runs (3 atoms): 4 s (196 k-points) and 5 s (847 k-points) on 4 vCPUs (AMD EPYC).", "Our DFT code, r²SCAN single point with band energies, 4 runs (3 atoms): from 4 s (450 k-points, bands at 6 k-points) to 6 s (450 k-points, bands at 232 k-points) on 4 vCPUs (AMD EPYC), summing to 20 s.", "Our DFT code, HSE06 single point with band energies (3 atoms, 288 k-points, bands at 3 k-points): 19 s on 16 vCPUs (AMD EPYC).", "Our DFT code, HSE06 single point (3 atoms, 288 k-points): 8 s on 16 vCPUs (AMD EPYC).", "Our DFT code, r²SCAN DFPT Γ-point phonons, permittivity and Born charges with their ground state (3 atoms, 847 k-points, 1,372-point k-mesh for the density and further k-points of its own for the field's response): 27 s on 16 vCPUs (AMD EPYC).", "pydefect, finite-size charge corrections, 24 runs: 2 to 4 s each on 4 vCPUs (AMD EPYC), summing to 72 s.", "Its runs, timed or not, include those on the perfect crystal, and any on an element, but not those behind its hull of competing phases."]}}